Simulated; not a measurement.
{"formula": "La2Rh4Sn3", "space_group": "Cmce", "property": "relaxed structure and formation energy", "method": {"name": "r²SCAN", "program": "dft", "known_error": "On alloys and other crystals with few anions or none in our tests, it missed measured formation enthalpies by 0.05 eV per atom and volumes by 1.5% on average. Its competing phases and elements may have used any of our builds. Put on one zero, their energies agreed within 0.13 meV per atom in nine of ten, but about one magnetic run in fifty ended in another state."}, "notes": ["A learned potential took the relaxation's first steps, and DFT finished it. No distortion of lower symmetry was looked for, except any that an order of spins or orbitals brings, so the crystal may be unstable against one.", "The values with spin–orbit coupling rest on a further run, with no atom moved. All the others leave it out.", "The hull is built from a list of measured and predicted phases of these elements, in the same method. Most of those were relaxed by a learned potential and then loosely by DFT, which in a few left the potential's cell as it was.", "In our tests the cohesive energies of 22 transition metals missed by 0.4 eV per atom on average, and a compound carries its elements' errors in proportion.", "The states at the Fermi level are averaged over about 0.1 eV.", "A label such as Rh1 counts that element's sites, in the structure's order.", "The formation energy is relative to double hcp La, fcc Rh and grey Sn.", "Our list of phases has no other structure of this formula, so none was compared.", "r²SCAN puts grey tin, the reference for Sn, about 0.1 eV per atom too far below white tin, the metal (against the real difference in Mehl et al., arXiv:2010.07168). So a metal's formation energy can be about 0.1 eV too high for each Sn atom, as our fit to measured intermetallics also finds, with a wide scatter. That changes its energy above the hull only where elemental Sn is a competing phase."], "values": {"formation_energy_eV_per_atom": -0.82, "energy_above_hull_meV_per_atom": 1, "cohesive_energy_eV_per_atom": 5.2, "band_gap_eV": 0.0, "states_at_fermi_level_per_eV_per_atom": 0.56, "unenhanced_sommerfeld_coefficient_mJ_per_K2_per_mol_of_atoms": 1.32, "density_g_per_cm3": 9.35, "volume_Å3_per_atom": 20.63, "magnetic_order": "none", "formation_energy_with_spin_orbit_eV_per_atom": -0.817, "band_gap_with_spin_orbit_eV": 0.0, "states_at_fermi_level_with_spin_orbit_per_eV_per_atom": 0.55, "dimensions_of_bonding": 3, "is_polar": false, "nearest_neighbours_Å": {"Rh–Sn": 2.67, "La–Rh": 2.85}, "neighbours": {"La": "8 Rh at 2.85 to 3.78 Å, 7 Sn (2 at 3.33, 4 at 3.56 and 1 at 3.57 Å) and 3 La (1 at 3.62 and 2 at 4.01 Å)", "Rh1": "3 Sn (1 at 2.67 and 2 at 2.69 Å), 4 La (2 at 2.85 and 2 at 3.58 Å) and 4 Rh (2 at 2.99 and 2 at 3.06 Å)", "Rh2": "5 Sn (4 at 2.73 and 1 at 2.86 Å), 2 Rh at 2.99 Å and 3 La (1 at 3.16 and 2 at 3.28 Å)", "Sn1": "6 Rh (4 at 2.69 and 2 at 2.86 Å) and 6 La (4 at 3.56 and 2 at 3.57 Å) [icosahedron]", "Sn2": "5 Rh (1 at 2.67 and 4 at 2.73 Å), 2 Sn at 3.06 Å and 4 La (2 at 3.33 and 2 at 3.56 Å)"}, "lowest_mixture_of_other_formulas": [{"formula": "LaRh3Sn2", "space_group": "P6mm", "share_of_atoms": 0.667, "formation_energy_eV_per_atom": -0.762, "structure_is_by_analogy": true}, {"formula": "LaRhSn", "space_group": "P-62m", "share_of_atoms": 0.333, "formation_energy_eV_per_atom": -0.937, "structure_is_from": "the Materials Project"}], "energy_above_that_mixture_meV_per_atom": 1}, "structure": {"cell": {"a": 6.127, "b": 16.595, "c": 7.303}, "sites": [["La", "8f", 0, 0.1042, 0.4274], ["Rh", "8e", 0.25, 0.4255, 0.25], ["Rh", "8f", 0, 0.1719, 0.0229], ["Sn", "4a", 0, 0, 0], ["Sn", "8e", 0.25, 0.2643, 0.25]], "relaxed_in": "r²SCAN", "before_relaxation": {"source": "a calculated one from the Open Quantum Materials Database", "space_group": "Cmce", "cell": {"a": 6.159, "b": 16.707, "c": 7.326}, "sites": [["La", "8f", 0, 0.1042, 0.4246], ["Rh", "8e", 0.25, 0.4259, 0.25], ["Rh", "8f", 0, 0.1707, 0.0252], ["Sn", "4a", 0, 0, 0], ["Sn", "8e", 0.25, 0.2647, 0.25]]}}, "notes_on_the_results": {"notes": ["The relaxed crystal is itself among the listed phases, one from OQMD.", "No lower state came from starting with parallel or opposed spins."]}, "run_times": {"relaxation_and_ground_state": ["The learned potential PET-MAD, first guess at the structure, which DFT may not use (18 atoms): 9 s on 4 vCPUs (AMD EPYC).", "r²SCAN single point, 2 runs (18 atoms): 18 s (96 k-points, light settings) and 32 s (24 k-points, spin-polarised) on 4 vCPUs.", "r²SCAN single point, 10 runs (18 atoms): from 13 s to 27 s (both of those: 96 k-points, spin-polarised, light settings) on 16 vCPUs (AMD EPYC), summing to 3.1 min.", "r²SCAN relaxation (18 atoms, 120 k-points, 6 steps): 19 s on 16 vCPUs (AMD EPYC).", "r²SCAN single point with band energies (18 atoms, 144 k-points, bands at 116 k-points): 28 s on 16 vCPUs (AMD EPYC).", "r²SCAN single point with density of states (18 atoms, 48 k-points, 384-point k-mesh for the density of states): 18 s on 16 vCPUs (AMD EPYC).", "r²SCAN+SOC single point with density of states (18 atoms, 48 k-points, 384-point k-mesh for the density of states): 61 s on 16 vCPUs (AMD EPYC).", "Together these used 87 vCPU-minutes."]}}